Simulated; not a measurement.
{"formula": "(NH4)2FeF5·H2O", "space_group": "Pbcn", "property": "magnetic ordering temperature, exchange couplings and magnons", "method": {"name": "r²SCAN+U+rVV10 (U = 2.5 eV on Fe) fit to collinear orders' energies, with a classical Monte Carlo", "program": "The DFT code and UppASD 6.0.2", "known_error": "On oxides and fluorides with a U it was mostly too low, and came within a quarter of the measured ordering temperature for 7 of 9 in our first test but only 1 of 11 in a second, where it gave 0.1 to 2 times the measured one, and it was far too high for a ferromagnetic iodide."}, "notes": ["The couplings are from the energies of collinear orders, with the relaxed crystal held. 14 runs were made, in cells of up to 152 atoms. The k-meshes have 8 to 27 points.", "The magnons are from linear spin-wave theory without anisotropy.", "The Curie–Weiss temperature is much rougher than an ordering temperature, and can have the wrong sign where couplings compete.", "A coupling's neighbours are the number of such pairs that an atom of its first site has, on average.", "With the same couplings, quantum spins S would have mean-field and Curie–Weiss temperatures (S + 1)/S times as large as these classical ones.", "With a U the couplings and magnons may still be too strong. Classical spins order too low, which can hide that in the temperature.", "The remaining notes are on the crystal's structure and ground state.", "In our tests on oxides, the gap in r²SCAN with a U missed measured ones by 0.5 eV on average, and was about as often too wide as too narrow.", "r²SCAN+U+rVV10 can choose the wrong magnetic order, or give one to a crystal that really has none."], "values": {"neel_temperature_K": 4.1, "mean_field_temperature_K": 10, "curie_weiss_temperature_K": -11, "model_keeps_the_order": true, "magnon_bandwidth_meV": 1.1, "fastest_magnon_speed_km_per_s": 0.63, "slowest_magnon_speed_km_per_s": 0.24, "mean_spins_with_what_they_induce_μB": {"Fe": 5.0}, "chief_couplings": [{"pair": "Fe–Fe", "distance_Å": 5.01, "neighbours": 2, "spins": "opposed", "J_meV": -1.22}, {"pair": "Fe–Fe", "distance_Å": 6.19, "neighbours": 2, "spins": "opposed", "J_meV": -0.03}, {"pair": "Fe–Fe", "distance_Å": 6.61, "neighbours": 4, "spins": "opposed", "J_meV": -0.05}, {"pair": "Fe–Fe", "distance_Å": 6.65, "neighbours": 4, "spins": "parallel", "J_meV": 0.0}, {"pair": "Fe–Fe", "distance_Å": 7.71, "neighbours": 2, "spins": "parallel", "J_meV": 0.0}, {"pair": "Fe–Fe", "distance_Å": 8.04, "neighbours": 2, "spins": "parallel", "J_meV": -0.01}]}, "measured": ["Measured: Curie-Weiss temperature -8.5 K (magnetic susceptibility)."], "structure": {"cell": {"a": 10.607, "b": 8.04, "c": 7.713}, "sites": [["N", "8d", 0.1997, 0.0405, 0.0549], ["H", "8d", -0.025, 0.3788, 0.1484], ["H", "8d", 0.1156, 0.0006, 0.6067], ["H", "8d", 0.185, 0.1371, 0.9691], ["H", "8d", 0.2446, 0.0543, 0.4904], ["H", "8d", 0.2442, 0.415, 0.6531], ["Fe", "4c", 0, 0.6987, 0.25], ["O", "4c", 0, 0.4472, 0.25], ["F", "4c", 0, 0.9389, 0.25], ["F", "8d", 0.066, 0.2912, 0.5188], ["F", "8d", 0.1728, 0.3101, 0.8387]], "relaxed_in": "r²SCAN+U+rVV10 (U = 2.5 eV on Fe)", "starting_structure": "a measured one from the Crystallography Open Database"}, "ground_state": {"method": "r²SCAN+U+rVV10", "program": "dft", "energy_above_hull_meV_per_atom": 0, "magnetic_order": "antiferromagnetic"}, "notes_on_the_results": {"notes": ["They are fitted to E = −Σ J e·e over pairs of unit vectors, so a positive J favours parallel spins. There are 6 couplings, out to 8.0 Å, which take in those of longer bonds. The fit misses the energies by 0.00 meV per spin, where those energies span 2.7 meV per spin.", "All of one atom's couplings add up to: Fe +2.68 meV. In such a sum each counts as positive where it favours this order. In the model, parallel spins lie 2.7 meV per spin above this order, with the structure held.", "In the model this order is stable against every small turn, so no spiral, canting or other order lies lower."]}, "run_times": {"this_property": ["r²SCAN+U+rVV10 single point, 14 runs (spin-polarised): from 13 s (76 atoms, 3×3×3 k-mesh) to 65 s (152 atoms, 8 k-points) on 16 vCPUs, summing to 8.1 min.", "UppASD, classical Heisenberg Monte Carlo temperature scan with the model's ground state and spin waves (4 spins and 32 couplings per cell, supercells of some thousands of spins): 15 s on 16 vCPUs (Intel Xeon).", "Together these used 2.2 vCPU-hours."]}}